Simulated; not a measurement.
{"formula": "V2Fe3Rh3", "space_group": "Pmmm", "property": "magnetic moments under pressure", "method": {"name": "r²SCAN, from cells of slightly less and more volume with the shape and atoms relaxed, at 0 K", "program": "dft", "known_error": "In our tests of r²SCAN on three strongly magnetic metals, the net moment's fall with pressure was within 12% of the measured one in two of them, but three times too small in YFe₂, and in 29 crystals whose d ln m/d ln V was 1 or more, another meta-GGA found no magnetic order in half, and typically differed by a factor of two in the rest."}, "notes": ["The remaining notes are on the crystal's structure and ground state.", "r²SCAN puts the magnetic metals Cr, Fe and Co too low in energy beside many of their compounds, so one that has been made can seem unstable, most of all where that element is among its competing phases.", "r²SCAN can give a metal moments that are too large, or that the real one lacks, and can choose the wrong order."], "structure": {"cell": {"a": 3.616, "b": 3.785, "c": 7.654}, "sites": [["V", "2q", 0, 0, 0.2517], ["Fe", "1b", 0.5, 0, 0], ["Fe", "1e", 0, 0.5, 0], ["Fe", "1g", 0, 0.5, 0.5], ["Rh", "1d", 0.5, 0, 0.5], ["Rh", "2t", 0.5, 0.5, 0.2436]], "relaxed_in": "r²SCAN", "starting_structure": "a calculated one from the Alexandria database"}, "values": {"log_moment_slope_with_log_volume": 1.21, "hydrostatic_bulk_modulus_GPa": 191}, "ground_state": {"method": "r²SCAN", "program": "dft", "energy_above_hull_meV_per_atom": 42, "magnetic_order": "ferrimagnetic"}, "notes_on_the_results": {"notes": ["With 2% less and more volume (steps of 0.02 in ln V), and the shape and atoms relaxed, in the same magnetic order, the pressure changes by +4.01 and −3.62 GPa, which is a bulk modulus of 191 GPa. Each 1% of volume changes a by 0.22%, b by 0.38% and c by 0.40%.", "The integral of the spin density's size, which is 1.77 μB per atom, changes by −2.40% when squeezed and by +2.42% when stretched, so d ln m/d ln V is 1.21. The net moment changes by −0.032 and +0.042 μB per formula unit."]}, "run_times": {"this_property": ["r²SCAN relaxation in a fixed cell, 8 runs (8 atoms, 880 k-points, spin-polarised): from 13 s (1 step) to 30 s (4 steps) on 16 vCPUs, summing to 3.1 min."]}}